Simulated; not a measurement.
{"formula": "PbMgCdO4", "space_group": "Imma", "property": "electric field gradients and quadrupole couplings", "method": {"name": "r²SCAN", "program": "dft", "known_error": "In our tests on 74 crystals, 83 quadrupole couplings of various elements lay typically 10% from the measured ones, and within 25% four times in five, though small ones can be far off."}, "notes": ["The gradients are for atoms at rest. Vzz is the tensor's principal value of largest size. A coupling is the size of eQVzz/h, for the isotope's tabulated quadrupole moment Q (Stone, IAEA, INDC(NDS)-0833, 2021). A site's number counts its element's sites in the structure's order.", "Spin–orbit coupling is left out, which can move the gradients at and beside Pb. In our tests it moved some heavy elements' by next to nothing, and Bi's in Bi₂Se₃ by over half.", "We haven't compared a gradient at Pb with measurement, so the known error doesn't cover it.", "The remaining notes are on the crystal's structure and ground state.", "The gap of an oxide of Zn, Cd, In or tetravalent Sn in r²SCAN is often half the real one."], "structure": {"cell": {"a": 6.329, "b": 6.625, "c": 8.975}, "sites": [["Pb", "4a", 0, 0, 0], ["Mg", "4c", 0.25, 0.25, 0.25], ["Cd", "4e", 0, 0.25, 0.6416], ["O", "8h", 0, 0.0352, 0.2362], ["O", "8i", 0.2309, 0.25, 0.0129]], "relaxed_in": "r²SCAN", "starting_structure": "a calculated one from the Alexandria database"}, "values": {"sites": {"Pb": {"Vzz_1e21_V_per_m2": -22.8, "asymmetry": 0.56}, "Mg": {"Vzz_1e21_V_per_m2": -0.59, "asymmetry": 0.53, "Vzz_axis": "at 46° to its shortest bond (to O)", "isotope": "25Mg", "quadrupole_coupling_size_MHz": 2.82, "highest_NQR_line_MHz": 0.805}, "Cd": {"Vzz_1e21_V_per_m2": -3.65, "asymmetry": 0.54}, "O1": {"Vzz_1e21_V_per_m2": 7.41, "asymmetry": 0.77, "isotope": "17O", "quadrupole_coupling_size_MHz": 4.59, "highest_NQR_line_MHz": 1.26}, "O2": {"Vzz_1e21_V_per_m2": -4.92, "asymmetry": 0.4, "isotope": "17O", "quadrupole_coupling_size_MHz": 3.05, "highest_NQR_line_MHz": 0.888}}}, "ground_state": {"method": "r²SCAN", "program": "dft", "energy_above_hull_meV_per_atom": 2, "magnetic_order": "none"}, "run_times": {"this_property": ["r²SCAN single point with electric field gradients (14 atoms, 192 k-points): 20 s on 4 vCPUs (Intel Xeon)."]}}